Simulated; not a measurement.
{"formula": "SrPd2AsP", "space_group": "I4/mmm", "property": "Bader charges", "method": {"name": "r²SCAN, with Bader's analysis of the density", "program": "our DFT code", "known_error": "In our tests on over 100 crystals, our DFT code's and VASP's mean charges of an element differed by 0.01 e in the median, and by about 0.3 e at most, in perchlorates, where our DFT code's match a calculation with all the electrons."}, "notes": ["A Bader charge is not an oxidation state: in a salt it's usually smaller, and in an alloy it also counts how the atoms share the space.", "Our own script averages the atoms' charges, and gives any maximum of the density on a bond between two like atoms of a non-metal or metalloid to those atoms.", "Electrons between the atoms, as in an electride, count as an atom's unless the density has a maximum there."], "structure": {"cell": {"a": 4.375, "c": 20.051}, "sites": [["Sr", "4e", 0, 0, 0.1272], ["Pd", "4c", 0, 0.5, 0], ["Pd", "4e", 0, 0, 0.3014], ["As", "4e", 0, 0, 0.4295], ["P", "4d", 0, 0.5, 0.25]], "relaxed_in": "r²SCAN", "starting_structure": "a calculated one, made by putting other elements into a structure from the Materials Project or the Crystallography Open Database and relaxing it with the learned potential PET-OMat"}, "values": {"mean_charges_e": {"Sr": 1.44, "Pd": -0.31, "As": -0.49, "P": -0.34}, "mean_basin_volumes_Å3": {"Sr": 17.8, "Pd": 19.3, "As": 21.3, "P": 18.1}}, "ground_state": {"method": "r²SCAN", "program": "our DFT code", "energy_above_hull_meV_per_atom": 22, "magnetic_order": "none"}, "run_times": {"this_property": ["Our DFT code, r²SCAN single point with Bader charges (10 atoms, 512 k-points): 28 s on 4 vCPUs (AMD EPYC)."]}}